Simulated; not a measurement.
{"material": "Im-3m Na(100) on P4/mmm NbRu(101)", "family": "joints between two conductors", "design": {"substrate": "NbRu", "film": "Na", "fit": 1}, "method": "One abrupt interface between two stoichiometric slabs in vacuum, at 0 K, with the film strained to the substrate. Indices are on the axes of each space group's standard setting. Each crystal was relaxed beforehand in r²SCAN+rVV10 in VASP. The learned potential PET-MAD ranked its faces and endings, and with D3 chose the arrangement, and but for magnetic metals and some other magnets set the film's thinning and inner displacements and each slab's far face, which DFT holds as they are. r²SCAN+rVV10 in our DFT code (PAW, 480 eV, dipole correction) relaxed up to 6 Å on each side of the interface, and the same atoms of each slab alone, for up to three pairs of endings. The values are those of the pair with the highest work of separation less the cost of its two cuts, which is the potential's less what the bare slabs gain in DFT.", "check_against_measurements": {"summary": "The works were compared with published values for 30 pairs. The 6 pairs of solid elements, whose values rest on estimated surface energies, were 0.27 J/m² off (root mean square), but the 24 of a metal on a carbide, nitride or boride, mostly measured as liquid drops and then raised by 28% (the median by which the solid metals' calculated surface energies exceed their liquids' measured surface tensions), were 1.3 J/m² too high on average, and their differences hardly beat predicting none (1.15 against 1.26 J/m²). The work functions of 41 faces, nearly all of elements, were 0.31 eV off, and 0.11 eV too low on average. Works between other compounds, and the distance, are unchecked. About a fifth of the library was added after this comparison: most of its magnets, ordered alloys and semimetals, every crystal of over 24 atoms, and those with Pr, Nd or a noble gas.", "properties": {"work of separation": {"bar": "missed, with an error in a change of 1.18 J/m², against a bar of 0.45 and 1.44 for predicting no change", "least_change_taken_as_resolved": "1.45 J/m²"}, "contact potential": {"bar": "missed, with an error in a change of 0.41 eV, against a bar of 0.30 and 0.82 for predicting no change", "least_change_taken_as_resolved": "0.45 eV"}}}, "warnings": ["Nothing tests how far the two crystals would react in time, or whether this interface could be grown. Other faces, endings or oxygen contents can give very different values."], "caution": "Some of these results are doubtful; see the notes after them.", "substrate": {"formula": "NbRu", "space_group": "P4/mmm", "lattice_lengths_A": [3.039, 3.039, 3.399], "face": "(101)", "cells_in_the_ending": 1, "outer_planes_before_relaxing": "NbRu, NbRu at 2.3 Å", "on_the_relaxed_bare_face": "each element's outermost atom lies at a depth of 0.0 Å for Nb and 0.2 Å for Ru", "bare_work_function_eV": 4.52}, "film": {"formula": "Na", "space_group": "Im-3m", "lattice_lengths_A": [4.183, 4.183, 4.183], "face": "(100)", "cells_in_the_ending": 1, "outer_planes_before_relaxing": "Na, Na at 2.1 Å", "note": "The lattice lengths are the unstrained crystal's, and the bare levels the strained film's.", "bare_work_function_eV": 2.71}, "fit": "3 cells of Na(100) on 4 of NbRu(101), with [01-1] along [010], in 55.4 Å² and 66 atoms; the film is strained by +2.8% and +2.7% in the plane and −3.0% along its normal", "values": {"work_of_separation_J_per_m2": 1.4, "shortest_distance_across_A": 2.79, "contact_potential_eV": -1.81}, "standard_errors": {}, "definitions": {"work_of_separation_J_per_m2": "The energy to part the interface into two relaxed slabs, with the film still strained.", "shortest_distance_across_A": "The shortest distance between an atom of the substrate and one of the film.", "contact_potential_eV": "The film's work function less the substrate's, on the bare faces that join."}, "search": ["the learned potential PET-MAD, with D3's dispersion, relaxed 32 placings, and has a work of separation of 1.46 J/m² for this one", "NbRu ends, before relaxing and in one cell of its face, in NbRu, NbRu at 2.3 Å"], "other_endings": [], "bonding": "shortest distance across 2.79 Å (Na–Ru, the film's atom first); contacts within 1.17 times their covalent radii and 0.7 Å of both atoms' shortest: Na–Ru 10.8 per nm² at 2.79–3.24 Å, Na–Nb 18.0 per nm² at 3.23–3.60 Å", "structure": {"cell_A": [[-6.077, 0.0, 0.0], [-3.039, -9.118, 0.0], [0.0, 0.0, 38.4]], "symbols": "Nb Ru Nb Ru Nb Ru Nb Ru Nb Ru Nb Ru Nb Ru Nb Ru Nb Ru Nb Ru Nb Ru Nb Ru Nb Ru Nb Ru Nb Ru Nb Ru Nb Ru Nb Ru Nb Ru Nb Ru Nb Ru Nb Ru Nb Ru Nb Ru Na Na Na Na Na Na Na Na Na Na Na Na Na Na Na Na Na Na", "substrate_atoms": 48, "positions_from_the_learned_potential_A": [[-6.08, -1.45, 7.53], [-4.55, -3.73, 7.76], [-6.08, -3.74, 9.83], [-4.56, -1.45, 9.74], [-6.08, -1.52, 12.08], [-4.56, -3.8, 12.08], [-6.08, -4.36, 14.25], [-4.56, -2.11, 14.48], [-6.09, -2.11, 16.62], [-4.56, -4.4, 16.62], [-6.1, -4.38, 18.91], [-4.56, -2.1, 18.65], [-3.04, -1.45, 7.53], [-1.51, -3.73, 7.76], [-3.04, -3.74, 9.83], [-1.52, -1.45, 9.74], [-3.04, -1.52, 12.08], [-1.52, -3.8, 12.08], [-3.04, -4.36, 14.25], [-1.53, -2.1, 14.46], [-3.03, -2.11, 16.63], [-1.52, -4.39, 16.64], [-3.05, -4.39, 18.92], [-1.52, -2.12, 18.76], [-6.08, -6.01, 7.53], [-4.55, -8.29, 7.76], [-6.08, -8.3, 9.83], [-4.56, -6.01, 9.74], [-6.08, -6.08, 12.08], [-4.56, -8.36, 12.08], [-6.08, -8.92, 14.25], [-4.56, -6.67, 14.47], [-6.08, -6.67, 16.63], [-4.56, -8.96, 16.65], [-6.09, -8.95, 18.94], [-4.54, -6.67, 18.71], [-3.04, -6.01, 7.53], [-7.59, -8.29, 7.76], [-3.04, -8.3, 9.83], [-7.6, -6.01, 9.74], [-3.04, -6.08, 12.08], [-7.6, -8.36, 12.08], [-3.04, -8.92, 14.25], [-7.6, -6.66, 14.47], [-3.04, -6.67, 16.63], [-7.6, -8.95, 16.62], [-3.03, -8.97, 18.9], [-7.58, -6.67, 18.7], [-1.51, -3.18, 30.87], [-4.55, -3.18, 28.85], [-1.5, -3.16, 26.83], [-4.57, -3.39, 24.69], [-1.64, -3.72, 21.99], [-4.65, -2.57, 21.34], [-4.55, -6.21, 30.87], [-7.58, -6.22, 28.85], [-4.53, -6.2, 26.83], [-7.6, -6.07, 24.84], [-5.81, -6.46, 21.42], [-2.86, -6.72, 21.33], [-4.55, -0.14, 30.87], [-1.51, -0.14, 28.85], [-4.53, -0.12, 26.83], [-1.43, -0.06, 24.94], [-7.47, -9.1, 23.16], [-1.49, -0.7, 21.6]], "relaxed_positions_A": [[-6.08, -1.45, 7.53], [-4.55, -3.73, 7.76], [-6.08, -3.74, 9.83], [-4.56, -1.45, 9.74], [-6.08, -1.52, 12.08], [-4.56, -3.8, 12.08], [-6.08, -4.39, 14.23], [-4.55, -2.12, 14.46], [-6.08, -2.15, 16.58], [-4.55, -4.43, 16.6], [-6.08, -4.4, 18.9], [-4.55, -2.11, 18.62], [-3.04, -1.45, 7.53], [-1.51, -3.73, 7.76], [-3.04, -3.74, 9.83], [-1.52, -1.45, 9.74], [-3.04, -1.52, 12.08], [-1.52, -3.8, 12.08], [-3.04, -4.39, 14.23], [-1.52, -2.11, 14.46], [-3.03, -2.15, 16.58], [-1.52, -4.42, 16.61], [-3.05, -4.4, 18.9], [-1.51, -2.12, 18.7], [-6.08, -6.01, 7.53], [-4.55, -8.29, 7.76], [-6.08, -8.3, 9.83], [-4.56, -6.01, 9.74], [-6.08, -6.08, 12.08], [-4.56, -8.36, 12.08], [-6.08, -8.94, 14.23], [-4.55, -6.68, 14.47], [-6.07, -6.71, 16.59], [-4.55, -8.98, 16.62], [-6.09, -8.97, 18.91], [-4.54, -6.69, 18.67], [-3.04, -6.01, 7.53], [-7.59, -8.29, 7.76], [-3.04, -8.3, 9.83], [-7.6, -6.01, 9.74], [-3.04, -6.08, 12.08], [-7.6, -8.36, 12.08], [-3.04, -8.94, 14.23], [-7.59, -6.68, 14.47], [-3.03, -6.7, 16.59], [-7.59, -8.97, 16.6], [-3.02, -8.98, 18.88], [-7.58, -6.68, 18.67], [-1.5, -3.18, 31.11], [-4.54, -3.18, 29.09], [-1.49, -3.17, 27.07], [-4.55, -3.39, 24.78], [-1.62, -3.79, 22.05], [-4.64, -2.58, 21.36], [-4.54, -6.22, 31.11], [-7.58, -6.22, 29.09], [-4.53, -6.21, 27.07], [-7.59, -6.06, 24.95], [-5.86, -6.54, 21.41], [-2.93, -6.74, 21.33], [-4.54, -0.14, 31.11], [-1.5, -0.14, 29.09], [-4.53, -0.13, 27.07], [-1.45, -0.09, 25.02], [-7.5, -9.1, 23.25], [-1.5, -0.77, 21.59]], "largest_force_eV_per_A": 0.043}, "notes_on_the_results": {"warnings": ["The joined cell has rearranged, moving an atom of Na in Na by 2.1 Å, and another search could end elsewhere."]}, "run_times": ["structure search with the learned potential PET-MAD and D3 (66 atoms): 108 s on 16 vCPUs (AMD EPYC).", "r²SCAN+rVV10 relaxation of a slab in our DFT code, 3 runs (18 to 66 atoms): 13 to 166 s each on 16 vCPUs (AMD EPYC, Intel Xeon).", "r²SCAN+rVV10 single point of a slab in our DFT code, 3 runs (18 to 66 atoms): 9 to 123 s each on 16 vCPUs (AMD EPYC, Intel Xeon)."]}